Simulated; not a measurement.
{"formula": "CaGe4O9", "space_group": "C2", "property": "surface energy and band edges", "of": {"face": "(2 0 -1)", "terminations": ["O, with Ge at 0.30 Å beneath it as cut", "O, with Ge at 0.78 Å beneath it as cut"]}, "method": {"name": "r²SCAN on a slab, with HSE06 for the band edges that are marked so", "program": "dft", "known_error": "In our tests on ten faces, ionisation energies were on average 0.4 eV off in HSE06 and 0.8 in r²SCAN, and up to 1.1 and 1.7 too low (MgO), and seven faces' affinities 0.3 and 0.4 eV off on average, and up to 0.9 and 1.2; the surface energy is untested."}, "notes": ["The cut parts groups that share a corner in the crystal, and leaves the bridging O on only one of them. Such a face may bond again in a way that wasn't found, and lie much lower.", "The band edges are the crystal's own, and leave out the face's states in the gap, which either side may hold.", "The cut parts a slightly buckled plane of atoms, and a face that ends in the whole plane can have very different values.", "The cut breaks 8.0 Ge–O (1.75 to 1.89 Å) and 2.0 Ca–O (2.50 Å) bonds per nm², for the two new faces together.", "The slab's two sides differ, so its energy and stress are their means, and any pair of numbers is in the order of the terminations.", "The slab is bare and stoichiometric. A learned potential (PET-OMat) chose its cut and starting positions, from which r²SCAN relaxed it, with its middle held. A reconstruction may have been missed.", "The remaining notes are on the crystal's structure and ground state.", "The gap in r²SCAN is typically 20 to 30% too narrow, by our tests."], "caution": "Some of these results are doubtful; see the notes after them.", "structure": {"cell": {"a": 7.208, "b": 11.119, "c": 4.715, "beta": 116.13}, "sites": [["Ca", "2a", 0, 0, 0], ["Ge", "2a", 0, 0.6865, 0], ["Ge", "2b", 0, 0.5105, 0.5], ["Ge", "4c", 0.2249, 0.286, 0.3173], ["O", "2a", 0, 0.2295, 0], ["O", "4c", 0.1051, 0.8168, 0.8467], ["O", "4c", 0.1441, 0.5718, 0.8755], ["O", "4c", 0.2017, 0.4211, 0.4918], ["O", "4c", 0.2218, 0.6731, 0.4023]], "relaxed_in": "r²SCAN", "starting_structure": "a calculated one from the Open Quantum Materials Database", "slab": {"atoms": 70, "thickness_A": 17.0, "surface_cell": {"a": 7.15, "b": 7.15, "gamma": 102.0}}}, "values": {"mean_surface_energy_J_per_m2": 1.21, "ionisation_energy_eV": [8.29, 8.2], "electron_affinity_eV": [4.3, 4.21], "ionisation_energy_hse06_eV": [9.14, 9.04], "electron_affinity_hse06_eV": [3.97, 3.87], "filled_surface_states_above_valence_top_eV": 0.75, "empty_surface_states_below_conduction_bottom_eV": 0.25, "mean_tensile_surface_stress_averaged_over_directions_N_per_m": 0.6, "outer_atoms_move_out_from_slab_middle_A": [{"O": -0.13}, {"O": -0.19}]}, "ground_state": {"method": "r²SCAN", "program": "dft", "energy_above_hull_meV_per_atom": 27, "magnetic_order": "none"}, "notes_on_the_results": {"notes": ["Relaxing forms new Ge–O bonds of 1.84 Å in place of severed ones.", "It moves O atoms by up to 1.4 Å, so the values are of a face that has rearranged, and may no longer end as it was cut.", "The surface stress isn't converged with thickness: a thinner slab gives 1.0 N/m."]}, "run_times": {"this_property": ["The learned potential PET-OMat, first guess at the structure, which DFT may not use (14 atoms): 8 s on 4 vCPUs (Intel Xeon).", "The learned potential PET-OMat, screening and relaxations of candidate slabs, 5 runs (at most 128 atoms): from 1.8 min (1 face) to 11 min (12 faces) on 16 vCPUs, summing to 21 min.", "r²SCAN relaxation in a fixed cell, 6 runs (cell with vacuum): from 44 s (42 atoms, 9 k-points, 6 steps) to 97 s (42 atoms, 9 k-points, 13 steps) on 16 vCPUs (AMD EPYC), summing to 6.7 min.", "r²SCAN single point, 22 runs: from 19 s (56 atoms, 6 k-points, cell with vacuum) to 6.8 min (84 atoms, 54 k-points, cell with vacuum) on 16 vCPUs (AMD EPYC), summing to 32 min.", "r²SCAN single point, 7 runs: from 9 s (14 atoms, 80 k-points) to 89 s (42 atoms, 4 k-points, cell with vacuum) on 4 vCPUs (AMD EPYC), summing to 3.8 min.", "r²SCAN single point with band energies, 3 runs (cell with vacuum): from 81 s (70 atoms, 9 k-points, bands at 20 k-points) to 2.7 min (70 atoms, 16 k-points, bands at 20 k-points) on 16 vCPUs (AMD EPYC), summing to 6.0 min.", "r²SCAN single point with band energies, 2 runs (14 atoms, bands at 1 k-point): 8 s (36 k-points) and 9 s (45 k-points) on 4 vCPUs (AMD EPYC).", "HSE06 single point with band energies (14 atoms, 36 k-points, bands at 3 k-points): 29 s on 16 vCPUs (AMD EPYC).", "HSE06 single point, 3 runs (cell with vacuum): from 7.4 min (42 atoms, 4 k-points) to 27 min (56 atoms, 6 k-points) on 16 vCPUs (AMD EPYC), summing to 44 min.", "Together these used 30 vCPU-hours.", "These runs were for 7 cuts of its faces together."]}}